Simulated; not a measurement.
{"formula": "Hf2FePt", "space_group": "P4/mmm", "property": "relaxed structure and formation energy", "method": {"name": "r²SCAN", "program": "dft", "known_error": "On magnetic metals in our tests, it missed measured formation enthalpies by 0.08 eV per atom and volumes by 2% on average. Its competing phases and elements may have used any of our builds. Put on one zero, their energies agreed within 0.13 meV per atom in nine of ten, but about one magnetic run in fifty ended in another state."}, "notes": ["A learned potential took the relaxation's first steps, and DFT finished it. No distortion of lower symmetry was looked for, except any that an order of spins or orbitals brings, so the crystal may be unstable against one.", "The values with spin–orbit coupling rest on a further run, with no atom moved and the spins started along c. All the others leave it out.", "The hull is built from a list of measured and predicted phases of these elements, in the same method. Most of those were relaxed by a learned potential and then loosely by DFT, which in a few left the potential's cell as it was.", "In our tests the cohesive energies of 22 transition metals missed by 0.4 eV per atom on average, and a compound carries its elements' errors in proportion.", "The states at the Fermi level are averaged over about 0.1 eV.", "The formation energy is relative to hcp Hf, ferromagnetic bcc Fe and fcc Pt.", "Our list of phases has no other structure of this formula, so none was compared.", "r²SCAN puts the magnetic metals Cr, Fe and Co too low in energy beside many of their compounds, so one that has been made can seem unstable, most of all where that element is among its competing phases. In our tests, the formation energies of CoSb, Co₂P, Zr₂Co, HfCo₂, FeGe, FeSi and Cr₃Si lay about 0.1 to 0.2 eV per atom above measured ones, but those of Pt's alloys with Cr or Fe (CrPt₃, FePt, FePt₃ and Fe₃Pt) lay about as far below.", "r²SCAN can give a metal moments that are too large, or that the real one lacks, and can choose the wrong order."], "structure": {"cell": {"a": 3.264, "c": 6.405}, "sites": [["Hf", "2g", 0, 0, 0.2379], ["Fe", "1c", 0.5, 0.5, 0], ["Pt", "1d", 0.5, 0.5, 0.5]], "relaxed_in": "r²SCAN", "before_relaxation": {"source": "a calculated one from the Alexandria database", "space_group": "P4/mmm", "cell": {"a": 3.243, "c": 6.515}, "sites": [["Hf", "2g", 0, 0, 0.2345], ["Fe", "1c", 0.5, 0.5, 0], ["Pt", "1d", 0.5, 0.5, 0.5]]}}, "values": {"formation_energy_eV_per_atom": -0.632, "energy_above_hull_meV_per_atom": 86, "cohesive_energy_eV_per_atom": 6.4, "band_gap_eV": 0.0, "states_at_fermi_level_per_eV_per_atom": 0.58, "unenhanced_sommerfeld_coefficient_mJ_per_K2_per_mol_of_atoms": 1.37, "density_g_per_cm3": 14.8, "volume_Å3_per_atom": 17.06, "magnetic_order": "ferromagnetic", "kind_of_order_is_decided_in_this_method": true, "net_moment_μB_per_formula_unit": 1.07, "formation_energy_with_spin_orbit_eV_per_atom": -0.633, "band_gap_with_spin_orbit_eV": 0.0, "states_at_fermi_level_with_spin_orbit_per_eV_per_atom": 0.58, "dimensions_of_bonding": 3, "is_polar": false, "nearest_neighbours_Å": {"Hf–Fe": 2.77, "Hf–Pt": 2.85}, "neighbours": {"Hf": "4 Fe at 2.77 Å, 4 Pt at 2.85 Å and 6 Hf (1 at 3.05, 4 at 3.26 and 1 at 3.36 Å)", "Fe": "8 Hf at 2.77 Å and 2 Pt at 3.20 Å", "Pt": "8 Hf at 2.85 Å, 2 Fe at 3.20 Å and 4 Pt at 3.26 Å"}, "shortest_distances_of_other_pairs_Å": {"Fe–Fe": 3.26}, "lowest_mixture_of_other_formulas": [{"formula": "HfFe2", "space_group": "Fd-3m", "share_of_atoms": 0.375, "formation_energy_eV_per_atom": -0.256, "structure_is_from": "the Materials Project"}, {"formula": "Hf2Pt", "space_group": "Fd-3m", "share_of_atoms": 0.375, "formation_energy_eV_per_atom": -0.846, "structure_is_by_analogy": true}, {"formula": "HfPt", "space_group": "Cmcm", "share_of_atoms": 0.25, "formation_energy_eV_per_atom": -1.221, "structure_is_from": "the Materials Project"}], "energy_above_that_mixture_meV_per_atom": 86}, "run_times": {"relaxation_and_ground_state": ["The learned potential PET-OMat, first guess at the structure, which DFT may not use (4 atoms): 8 s on 4 vCPUs (AMD EPYC).", "r²SCAN single point, 16 runs: from 6 s (4 atoms, 486 k-points, light settings) to 64 s (16 atoms, 128 k-points, spin-polarised, light settings) on 4 vCPUs (Intel Xeon), summing to 5.2 min.", "r²SCAN single point, 2 runs (spin-polarised): 22 s (8 atoms, 1,600 k-points) and 85 s (16 atoms, 800 k-points) on 16 vCPUs.", "r²SCAN relaxation (4 atoms, 512 k-points, spin-polarised, 6 steps): 26 s on 4 vCPUs (Intel Xeon).", "r²SCAN relaxation, 8 runs (spin-polarised): from 9 s (8 atoms, 256 k-points, 6 steps) to 3.5 min (16 atoms, 800 k-points, 5 steps) on 16 vCPUs, summing to 7.5 min.", "r²SCAN single point with band energies (4 atoms, 3,200 k-points, bands at 269 k-points, spin-polarised): 20 s on 16 vCPUs (Intel Xeon).", "r²SCAN single point with density of states (4 atoms, 2,000 k-points, spin-polarised): 45 s on 4 vCPUs (Intel Xeon).", "r²SCAN+SOC single point with density of states (4 atoms, 2,000 k-points): 36 s on 16 vCPUs (Intel Xeon).", "Together these used 3.2 vCPU-hours."]}}